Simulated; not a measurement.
{"formula": "K2Mn2(SO4)3", "space_group": "P2_13", "property": "electric field gradients and quadrupole couplings", "method": {"name": "r²SCAN+U (U = 1.7 eV on Mn)", "program": "dft", "known_error": "In our tests on 74 crystals, none a known magnet or with a U, 83 quadrupole couplings lay typically 10% from the measured ones, but small ones can be far off, and in four salts with nearly degenerate d orbitals Fe's Mössbauer splittings were mostly 1.6 to 3 times too large."}, "notes": ["The gradients are for atoms at rest. Vzz is the tensor's principal value of largest size. A coupling is the size of eQVzz/h, for the isotope's tabulated quadrupole moment Q (Stone, IAEA, INDC(NDS)-0833, 2021). A site's number counts its element's sites in the structure's order.", "The gradients are those of the magnetic state, whose order, uneven filling of the orbitals or slight distortion can give a site a gradient or an asymmetry that the structure's symmetry forbids. Where it makes a site's atoms differ, the largest is given. An NQR line leaves out the hyperfine field of that order, which would split it.", "The remaining notes are on the crystal's structure and ground state.", "In our tests on oxides of divalent Mn or Ni, the gap in r²SCAN with a U was mostly too narrow, by up to 1.8 eV.", "r²SCAN+U can choose the wrong magnetic order, or give one to a crystal that really has none."], "caution": "Some of these results are doubtful; see the notes after them.", "structure": {"cell": {"a": 10.145}, "sites": [["K", "4a", 0.0519, 0.0519, 0.0519], ["K", "4a", 0.8155, 0.8155, 0.8155], ["Mn", "4a", 0.333, 0.333, 0.333], ["Mn", "4a", 0.5912, 0.5912, 0.5912], ["S", "12b", 0.0152, 0.2225, 0.3761], ["O", "12b", -0.0008, 0.0854, 0.3276], ["O", "12b", 0.0031, 0.0639, 0.7434], ["O", "12b", 0.0348, 0.8147, 0.2247], ["O", "12b", 0.0926, 0.8455, 0.7486]], "relaxed_in": "r²SCAN+U (U = 1.7 eV on Mn)", "starting_structure": "a measured one from the Crystallography Open Database"}, "values": {"sites": {"K1": {"Vzz_1e21_V_per_m2": 1.74, "asymmetry": 0.0, "isotope": "39K", "quadrupole_coupling_size_MHz": 2.54, "highest_NQR_line_MHz": 1.27}, "K2": {"Vzz_1e21_V_per_m2": 0.49, "asymmetry": 0.0, "isotope": "39K", "quadrupole_coupling_size_MHz": 0.71, "highest_NQR_line_MHz": 0.355}, "Mn1": {"Vzz_1e21_V_per_m2": 0.53, "asymmetry": 0.0, "Vzz_axis": "along ⟨111⟩", "isotope": "55Mn", "quadrupole_coupling_size_MHz": 4.2, "highest_NQR_line_MHz": 1.26}, "Mn2": {"Vzz_1e21_V_per_m2": 0.72, "asymmetry": 0.0, "Vzz_axis": "along ⟨111⟩", "isotope": "55Mn", "quadrupole_coupling_size_MHz": 5.78, "highest_NQR_line_MHz": 1.73}, "S": {"Vzz_1e21_V_per_m2": -0.44, "asymmetry": 1.0, "isotope": "33S", "quadrupole_coupling_size_MHz": 0.731, "highest_NQR_line_MHz": 0.422}, "O1": {"Vzz_1e21_V_per_m2": 13.5, "asymmetry": 0.15, "isotope": "17O", "quadrupole_coupling_size_MHz": 8.35, "highest_NQR_line_MHz": 2.49}, "O2": {"Vzz_1e21_V_per_m2": 13.8, "asymmetry": 0.08, "isotope": "17O", "quadrupole_coupling_size_MHz": 8.57, "highest_NQR_line_MHz": 2.57}, "O3": {"Vzz_1e21_V_per_m2": 14.3, "asymmetry": 0.04, "isotope": "17O", "quadrupole_coupling_size_MHz": 8.84, "highest_NQR_line_MHz": 2.65}, "O4": {"Vzz_1e21_V_per_m2": 14.0, "asymmetry": 0.11, "isotope": "17O", "quadrupole_coupling_size_MHz": 8.64, "highest_NQR_line_MHz": 2.58}}}, "ground_state": {"method": "r²SCAN+U", "program": "dft", "energy_above_hull_meV_per_atom": 0, "magnetic_order": "antiferromagnetic", "kind_of_order_is_decided_in_this_method": false}, "notes_on_the_results": {"notes": ["By Löwdin's projections, Mn1's d orbitals hold 5.18 electrons, and dxy + dx²−y² − (dxz + dyz)/2 − dz² is 0.00, with z along the axis of Vzz; Mn2's d orbitals hold 5.18 electrons, and dxy + dx²−y² − (dxz + dyz)/2 − dz² is 0.00, with z along the axis of Vzz. These counts move charge from anions to cations, so they compare only between sites with like neighbours, and to about 0.03 electron. A positive imbalance makes Vzz more positive, but uneven p orbitals, which aren't counted, often outweigh it.", "Where the asymmetry is near 1, Vzz's sign and axis say little.", "The remaining notes are on the crystal's structure and ground state.", "The magnetic order is undecided, since the lowest states are too close to rank with confidence."]}, "run_times": {"this_property": ["r²SCAN+U single point with electric field gradients (76 atoms, 54 k-points, spin-polarised): 9.2 min on 16 vCPUs (Intel Xeon).", "r²SCAN+U single point (76 atoms, 54 k-points, spin-polarised): 14 min on 16 vCPUs (Intel Xeon).", "Together these used 6.3 vCPU-hours."]}}